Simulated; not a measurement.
{"formula": "NbTe4", "space_group": "P4/mcc", "property": "lattice thermal conductivity", "of": {"temperature_K": 300}, "method": {"name": "harmonic phonons by finite displacements in r²SCAN+rVV10", "program": "Our DFT code for the forces and phonopy 4.13 for the interpolation, with our own scripts for the force constants and sums", "known_error": "In our tests of r²SCAN, 11 of 136 crystals with a measured structure had an imaginary mode, and in 7 crystals whose lowest mode was at 20i to 73i cm⁻¹, VASP's lay within 9 cm⁻¹ of it."}, "notes": ["The electrons are smeared by 0.15 eV, which weakens any anomaly that comes from the Fermi surface.", "In a metal an imaginary mode can depend on the functional: in our test on a compound without moments, one of about 70i cm⁻¹ in r²SCAN was a real 75 in PBEsol.", "The k-points can move a metal's low modes far: in our tests a denser mesh raised one by half in one metal, and made a large imaginary one real in another.", "The values leave out spin–orbit coupling.", "The remaining notes are on the crystal's structure and ground state.", "A real form can lie above another if it is made at high pressure or temperature. DFT can also misrank two forms, as r²SCAN puts rutile above anatase, and hcp Co above bcc."], "caution": "Some of these results are doubtful; see the notes after them.", "values": {"conductivity_W_per_m_K": null}, "structure": {"cell": {"a": 6.54, "c": 6.884}, "sites": [["Nb", "2a", 0, 0, 0.25], ["Te", "8m", 0.1424, 0.3258, 0]], "relaxed_in": "r²SCAN+rVV10", "starting_structure": "a calculated one from the Materials Project"}, "ground_state": {"method": "r²SCAN+rVV10", "program": "our DFT code", "energy_above_hull_meV_per_atom": 18, "magnetic_order": "none"}, "notes_on_the_results": {"notes": ["No conductivity was calculated, since the Boltzmann equation needs every phonon to be real.", "The imaginary modes weren't calculated again with more k-points, although too few can make one where the bands are steep.", "There are imaginary modes at 3 of the 6 wavevectors that were calculated. The lowest calculated mode is 70i cm⁻¹ at A. It has 65% of its kinetic energy on Nb and 35% on Te. Nb moves furthest. So the crystal, as calculated, would distort at 0 K, unless zero-point motion prevents it. Heat can make such a structure stable, which harmonic phonons can't show.", "The remaining notes are on the crystal's structure and ground state.", "The crystal lies 18 meV per atom above another structure of this formula, one from the Materials Project in space group P4/ncc."]}, "run_times": {"this_property": ["Our DFT code, r²SCAN+rVV10 single point (10 atoms, 256 k-points): 22 s on 4 vCPUs (AMD EPYC).", "Our DFT code, r²SCAN+rVV10 single point, 22 runs: from 21 s (10 atoms, 256 k-points) to 87 s (20 atoms, 128 k-points) on 16 vCPUs (AMD EPYC), summing to 19 min.", "phonopy, phonon spectrum and thermal properties from given force constants (10 atoms): 1 s on 4 vCPUs (AMD EPYC).", "phonopy, phonon density of states from given force constants (10 atoms): 2 s on 4 vCPUs (AMD EPYC).", "Together these used 5.2 vCPU-hours."]}}